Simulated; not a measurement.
{"formula": "Ti6NbCo5", "space_group": "Immm", "property": "plasma frequency and Fermi velocity", "method": {"name": "r²SCAN", "program": "The DFT code and BoltzTraP2 26.3.1", "known_error": "In our tests on 28 metals, its plasma frequencies missed the measured ones by 13% in the median and were mostly too high, most of all in the magnets Fe and FeSn, at 1.7 and 2.6 times the measured."}, "notes": ["BoltzTraP2 interpolated the bands from 4063 irreducible k-points. The sums over the Fermi surface are at 300 K, without spin–orbit coupling. The plasma frequency is Drude's, unscreened. All electrons are taken to have one mean free path λ, which isn't calculated. Correlations that make electrons heavier are left out.", "These are the figures of the magnetic order that is given, and can change much with that order.", "The remaining notes are on the crystal's structure and ground state.", "r²SCAN puts the magnetic metals Cr, Fe and Co too low in energy beside many of their compounds, so one that has been made can seem unstable, most of all where that element is among its competing phases.", "r²SCAN can give a metal moments that are too large, or that the real one lacks, and can choose the wrong order."], "values": {"plasma_frequency_eV": 2.89, "rms_fermi_velocity_1e5_m_per_s": 3.04, "resistivity_times_mean_free_path_1e-16_ohm_m2": 19.2, "lowest_plasma_frequency_eV": 2.63, "highest_plasma_frequency_eV": 3.04, "resistivity_times_mean_free_path_along_best_axis_1e-16_ohm_m2": 17.7, "resistivity_times_mean_free_path_along_worst_axis_1e-16_ohm_m2": 22.2, "spin_polarisation_of_current_percent": 18}, "structure": {"cell": {"a": 4.277, "b": 6.056, "c": 12.853}, "sites": [["Ti", "4g", 0, 0.2568, 0], ["Ti", "8l", 0, 0.2471, 0.3308], ["Nb", "2b", 0, 0.5, 0.5], ["Co", "2c", 0.5, 0.5, 0], ["Co", "4i", 0, 0, 0.17], ["Co", "4j", 0.5, 0, 0.3312]], "relaxed_in": "r²SCAN", "starting_structure": "a calculated one from the Alexandria database"}, "ground_state": {"method": "r²SCAN", "program": "dft", "energy_above_hull_meV_per_atom": 63, "magnetic_order": "ferromagnetic"}, "notes_on_the_results": {"notes": ["The plasma frequency is 3.04 eV along b, 2.99 along a and 2.63 along c, with a root mean square of 2.89.", "The resistivity times λ is 17.7 × 10⁻¹⁶ Ω m² along b, 18.4 along a and 22.2 along c, with a harmonic mean of 19.2.", "The mean plasma frequency is 2.22 eV for the majority spin and 1.85 eV for the minority spin, which add in squares. In these sums the two spins have 0.33 and 0.16 states per eV and atom, with root-mean-square velocities of 2.83 and 3.43 × 10⁵ m/s. With one relaxation time, the current's spin polarisation is 18%, in favour of the majority spin."]}, "run_times": {"this_property": ["r²SCAN single point with band energies, 20 runs (12 atoms, 540 k-points, spin-polarised): from 28 s (bands at 93 k-points) to 64 s (bands at 320 k-points) on 16 vCPUs (AMD EPYC), summing to 14 min.", "BoltzTraP2, band interpolation and Boltzmann transport, 4 runs (12 atoms): from 5 s (18 bands, 93 irreducible k-points) to 14 s (19 bands, 1,331 irreducible k-points) on 4 vCPUs (Intel Xeon), summing to 31 s.", "BoltzTraP2, band interpolation and Boltzmann transport (12 atoms, 19 bands, 4,063 irreducible k-points): 88 s on 32 vCPUs (AMD EPYC).", "Together these used 4.5 vCPU-hours."]}}